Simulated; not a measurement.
{"formula": "BaSrAm2O6", "space_group": "P2_1/m", "property": "Bader charges", "method": {"name": "r²SCAN, with Bader's analysis of the density", "program": "our DFT code", "known_error": "In our tests on over 100 crystals, our DFT code's and VASP's mean charges of an element differed by 0.01 e in the median, and by about 0.3 e at most, in perchlorates, where our DFT code's match a calculation with all the electrons."}, "notes": ["A Bader charge is not an oxidation state: in a salt it's usually smaller, and in an alloy it also counts how the atoms share the space.", "Our own script averages the atoms' charges, and gives any maximum of the density on a bond between two like atoms of a non-metal or metalloid to those atoms.", "The values leave out spin–orbit coupling.", "The remaining notes are on the crystal's structure and ground state.", "Rough estimates, from structures that learned potentials relaxed, put some other structures of this formula higher, and DFT didn't calculate them.", "Nearly all the compounds of Am from which the hull is built are copies of like elements' compounds, so a missing competing phase is likelier than usual.", "A partly filled 5f shell has several states in r²SCAN, and a calculation can end in one that is up to 0.1 eV per atom above the lowest, with another gap and another ranking of the magnetic orders. In our tests against measurement, r²SCAN bound trivalent americium too weakly, by about 0.8 eV for each Am atom, and tetravalent by 0.4. So it can make americium divalent where it really isn't.", "r²SCAN puts the filled 5f levels of americium too high and the empty ones too low, so the real gap may be much wider than r²SCAN's, as it was by 1.5 to 2 eV in our tests of three dioxides.", "r²SCAN can choose the wrong magnetic order, or give one to a crystal that really has none."], "caution": "The crystal's structure or ground state is in some doubt; see the notes after the results.", "values": {"mean_charges_e": {"Ba": 1.56, "Sr": 1.62, "Am": 2.28, "O": -1.29}, "mean_basin_volumes_Å3": {"Ba": 23.2, "Sr": 17.8, "Am": 15.7, "O": 14.9}}, "structure": {"cell": {"a": 6.115, "b": 8.557, "c": 6.181, "beta": 89.84}, "sites": [["Ba", "2e", 0.0062, 0.25, 0.5311], ["Sr", "2e", 0.4903, 0.25, 0.0383], ["Am", "2a", 0, 0, 0], ["Am", "2d", 0.5, 0, 0.5], ["O", "2e", 0.5762, 0.25, 0.4559], ["O", "2e", 0.9032, 0.25, 0.9921], ["O", "4f", 0.2218, 0.0385, 0.2917], ["O", "4f", 0.2835, 0.0523, 0.7984]], "relaxed_in": "r²SCAN", "starting_structure": "a guess, made by putting other elements into another crystal's structure, with its cell estimated from like compounds, by learned potentials and a fit to DFT's volumes"}, "ground_state": {"method": "r²SCAN", "program": "our DFT code", "energy_above_hull_meV_per_atom": 14, "magnetic_order": "antiferromagnetic"}, "notes_on_the_results": {"notes": ["The remaining notes are on the crystal's structure and ground state.", "The ground state's moments on americium are the spins alone, without the orbital moments that spin–orbit coupling brings. The real moments on americium, and their order, may be quite different, or they may vanish."]}, "run_times": {"this_property": ["Our DFT code, r²SCAN single point with Bader charges (20 atoms, 108 k-points, spin-polarised): 84 s on 16 vCPUs (Intel Xeon)."]}}